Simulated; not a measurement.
{"formula": "Fe3Ni", "space_group": "I4/mmm", "property": "optical response and colour of a metal", "method": {"name": "r²SCAN", "program": "dft", "known_error": "In our tests on 21 metals, its reflectance near 633 nm missed the measured one by 4 percentage points in the median, but by 19 to 28 in copper, TiN and AuAl₂, and in an earlier test by 38 in VN."}, "notes": ["The spectrum is that of independent particles, without local fields or spin–orbit coupling. The free electrons' damping isn't calculated, but taken as 0.1 eV. The transitions between bands are smeared by 0.1 eV, and their lifetimes, which would smooth peaks and dips, are left out.", "A reflectance is a flat surface's at normal incidence, and the colour is that of its mirror reflection in daylight. They and ε are means over polarisations. The film is free-standing and has that mean ε, and the sunlight is AM1.5G. The sphere is far smaller than the wavelength, and a value for a range is a mean over photon energy.", "These are the figures of the magnetic order that is given, and can change much with that order. The plasma energy and colour can be far off if the moments are false.", "The lowest plasmon is taken as the first energy at which ε₁ rises through zero with an ε₂ under 2, or under 5 if that zero is sharp. The strongest peak of energy loss can lie far higher. Over 8 eV ε₁ often grazes zero, so the plasmon can be many eV wide, and another zero could have counted. Its energy hasn't been tested against measurement.", "The remaining notes are on the crystal's structure and ground state.", "r²SCAN puts the magnetic metals Cr, Fe and Co too low in energy beside many of their compounds, so one that has been made can seem unstable, most of all where that element is among its competing phases.", "r²SCAN can give a metal moments that are too large, or that the real one lacks, and can choose the wrong order."], "structure": {"cell": {"a": 3.46, "c": 7.806}, "sites": [["Fe", "2a", 0, 0, 0], ["Fe", "4d", 0, 0.5, 0.25], ["Ni", "2b", 0, 0, 0.5]], "relaxed_in": "r²SCAN", "starting_structure": "a calculated one from the Alexandria database"}, "values": {"unscreened_plasma_energy_of_free_electrons_eV": 6.78, "polarisation_of_plasmon_and_onset": "none, as they are those of the mean ε", "lowest_plasmon_eV": 12.04, "interband_onset_eV": null, "reflectance_percent": {"450 nm": 59, "550 nm": 59, "633 nm": 62, "650 nm": 61}, "permittivity_at_633_nm": {"ε1": -6.8, "ε2": 23}, "interband_ε2": {"0.5 eV": 36, "0.75 eV": 28, "1 eV": 24, "1.25 eV": 21, "1.5 eV": 20, "2 eV": 22, "3 eV": 13, "5 eV": 6.1}, "plasmonic_quality_−ε1/ε2_at_633_nm": 0.3, "colour_CIELAB": {"L*": 82, "a*": 1, "b*": 1, "C*": 2}, "sunlight_absorbed_by_an_opaque_piece_percent": 34, "daylight_through_a_10_nm_film_percent": 21, "width_of_hyperbolic_range_eV": 0.0, "absorption_of_a_small_sphere_in_water_um2_per_um3": {"400 to 700 nm": 15, "700 to 1350 nm": 5.3}, "mean_interband_ε2_from_800_to_2500_nm": 25}, "ground_state": {"method": "r²SCAN", "program": "dft", "energy_above_hull_meV_per_atom": 61, "magnetic_order": "ferromagnetic"}, "notes_on_the_results": {"notes": ["The free electrons' plasma energy is 6.78 eV (6.8 across c and 6.7 along c). The mean ε₁ first rises through zero at 6.99 eV, but with an ε₂ of 3.5 that is too damped to count as a plasmon. With such a loss a zero counts only if its width is under a fifth of its energy, and this one's width is more than that energy. The lowest zero that is sharp, or has little loss, is the plasmon at 12.04 eV.", "Up to 8 eV, the mean ε₂ of the transitions between bands has local peaks of 24 at 1.8 eV and 5.3 at 7.6 eV. It is already over 1 at 0.3 eV, the lowest energy that is looked at, so no onset is given. A clear window, in which it stays under 1 just above the plasmon, is looked for only where the plasmon lies under 5 eV.", "At 633 nm, depending on the polarisation, it reflects 64% across c and 56% along c, a contrast of 8 points.", "The absorption of a small sphere of it in water has no strong, clear peak between 0.5 and 5 eV, but rises to 85 μm² per μm³ by 5 eV. The sphere's plasmon needs ε₁ near −3.5 and a small ε₂.", "From 6.92 eV to 7.57 eV, ε₁ is negative for one polarisation and positive for another. But to count as hyperbolic it has to be larger in size than ε₂ in both, and no such range is 0.05 eV wide. Within that stretch it comes nearest at 7.16 eV, where ε is −0.53 + 3.9i across c and 0.82 + 3.2i along c.", "The remaining notes are on the crystal's structure and ground state.", "Another structure of this formula, one built by analogy with a form of Fe₃Co, in space group P4/mmm, lies 37 meV per atom below the crystal."]}, "run_times": {"this_property": ["r²SCAN single point with independent-particle optics (4 atoms, 4,500 k-points, 2,250-point k-mesh for the optics, 75 bands, k·p interpolation between the k-points, spin-polarised): 2.1 min on 4 vCPUs (Intel Xeon)."]}}